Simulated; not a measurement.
{"formula": "K2TlNbO4", "space_group": "Fmm2", "property": "orbital make-up of the electronic states", "method": {"name": "r²SCAN, with Löwdin's projections of the states", "program": "our DFT code", "known_error": "In our tests on 61 crystals, our DFT code and VASP agreed within 0.05 eV on a centre and 1 point on a share nine times in ten, but another choice of orbitals often changes a share by 10 to 60% of itself, and typically moves a centre by 0.1 eV, or by 0.3 for an early metal's d and 0.7 for a metal's p."}, "notes": ["Our DFT code projects the states on free atoms' orbitals, made orthogonal by Löwdin's method, and our own script averages over energy, so counts and shares are approximate.", "A shell's centre is the mean energy of the middle 80% of its filled states, over all its element's atoms, and its marks are the means around their 10% and 90% points. Its count includes its share of the bonds, so a formally empty shell has one too.", "What a shell has below the lowest energy that is counted, as in the 2s bands of N, O and F, is left out, so its count can be short.", "Energies are from the valence-band top, and states are counted down to −12 eV, or −17 for K 3p and Tl 6s. A shell may have gaps between its marks, so its centre is a mean and needn't be a level. Weight in a distant band can pull a mark far out, and the centre too.", "The shares of the highest filled and the lowest empty state are means over any states that are degenerate with them. Those within 0.3 eV can differ, since a flatter band nearby can outweigh that state.", "The rest of the states lies in shells that aren't named, such as most elements' outer s, or in no orbital, as between the atoms. Most metals' empty p shells aren't projected on, so their neighbours' counts and shares take in part of that weight.", "These states are calculated without spin–orbit coupling, which would split Tl 6p.", "The remaining notes are on the crystal's structure and ground state.", "In a wide-gap oxide of Ti, V, Nb, Ta, Mo or W, the gap in r²SCAN is typically 0 to 15% below the measured edge of absorption, by our tests.", "With spin–orbit coupling a gap in r²SCAN is usually too narrow, so it needn't be nearer the real one than the gap without."], "values": {"filled_shells": {"K 3p": {"electrons_per_atom": 6.0, "centre_eV": -12.27, "lower_mark_eV": -12.5, "upper_mark_eV": -12.2}, "Tl 6s": {"electrons_per_atom": 1.8, "centre_eV": -3.71, "lower_mark_eV": -4.9, "upper_mark_eV": -0.3}, "Tl 6p": {"electrons_per_atom": 0.6, "centre_eV": -2.22, "lower_mark_eV": -3.3, "upper_mark_eV": -0.8}, "Nb 4d": {"electrons_per_atom": 2.7, "centre_eV": -3.02, "lower_mark_eV": -3.6, "upper_mark_eV": -2.5}, "O 2p": {"electrons_per_atom": 4.9, "centre_eV": -1.92, "lower_mark_eV": -3.3, "upper_mark_eV": -0.9}}, "shares_within_0.3_eV_of_the_valence_band_top_percent": {"O 2p": 69, "Tl 6s": 22, "Tl 6p": 3, "Nb 4d": 1, "the rest": 5}, "shares_within_0.3_eV_of_the_conduction_band_bottom_percent": {"Tl 6p": 60, "Nb 4d": 8, "O 2p": 6, "Tl 6s": 1, "the rest": 26}, "shares_of_the_highest_filled_state_percent": {"O 2p": 70, "Tl 6s": 25, "the rest": 4}, "shares_of_the_lowest_empty_state_percent": {"Tl 6p": 56, "O 2p": 6, "Nb 4d": 3, "the rest": 35}}, "structure": {"cell": {"a": 7.421, "b": 8.495, "c": 10.918}, "sites": [["K", "8b", 0.25, 0.25, 0], ["Tl", "4a", 0, 0, 0.2266], ["Nb", "4a", 0, 0, 0.7578], ["O", "8c", 0, 0.1772, 0.6604], ["O", "8d", 0.2064, 0, 0.8566]], "relaxed_in": "r²SCAN", "starting_structure": "a calculated one from the Alexandria database"}, "ground_state": {"method": "r²SCAN", "program": "our DFT code", "energy_above_hull_meV_per_atom": 71, "magnetic_order": "none"}, "notes_on_the_results": {"notes": ["The highest energy at which K 3p holds most of the states is −12.11 eV, and the next band begins 1.90 eV above that."]}, "run_times": {"this_property": ["Our DFT code, r²SCAN single point with density of states (8 atoms, 5×5×5 k-mesh, 11×11×11 k-mesh for the density of states): 26 s on 16 vCPUs (Intel Xeon)."]}}